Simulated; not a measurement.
{"title": "Mo dissolved in ZrB₂", "series": ["Guests in ZrB₂, between the sites", "Guests in ZrB₂, on the Zr site", "Mo in conducting borides, oxides and phosphides, between the sites", "Mo in conducting borides, oxides and phosphides, on a metal's site"], "method": "Plane-wave PAW DFT in our DFT code, in a neutral periodic cell of the ideal crystal, of fixed size, at 0 K, with no zero-point energy or spin–orbit coupling. The learned potential PET-OMat-S 1.0 proposed starting structures, and gives none of the values. r²SCAN relaxed them with quicker settings: a 2×2×2 k-mesh, a smearing of 0.2 eV, coarser grids, larger cores for a host's late metals, and plane waves that fade out around 390 eV. r²SCAN's energies are single points at those structures, on a 5×5×5 mesh (interpolated from a coarser one) with that cutoff at 450 eV and a search for lower electronic and magnetic states, and are extrapolated from a smearing of 0.1 eV to none. PBEsol, RPBE and optB86b-vdW gave single points on the coarse mesh, with spin only where r²SCAN has moments and with those structures stretched to each one's own lattice, and take r²SCAN's correction for the mesh.", "definitions": "A solution energy is that of putting one guest atom in the crystal, and is positive where that costs energy. The guest comes from body-centred cubic Mo. A removed host atom goes to a reservoir at either of two limits. Each is where the host meets that pure element (hexagonal close-packed Zr; α-rhombohedral B) or, if that comes first, where the other element's vacancies cost nothing. Each method has its own limits, which are named as in r²SCAN. These are outer bounds, which ignore antisites, the host's other compounds and any that the guest would form. A relaxation volume is by how much the defect would swell the crystal at a fixed shape (which the bulk modulus also assumes), from the cell's pressure. The strain energy is roughly what that swelling would take off the solution energy, and hasn't been taken off. A route's highest saddle includes the making of any vacancy, and so is its activation energy in equilibrium, along its easiest direction. Routes and sites that aren't listed aren't compared, and may be lower.", "known_errors": "These solution energies haven't been checked against measurements. Interstitials' barriers in compounds haven't been checked against measurements. In compounds, activation energies were on average 51% off the measured ones, and 9 of 10 were too high. That misses our mark for the values. In tests, a final mesh 1.6 times as dense moved 9 solution energies by 0.03 eV on average (0.9% of their size, and 0.06 eV at most). Cells of twice the size moved 15 solution energies by 0.05 eV on average (1.4% of their size, and 0.19 eV at most). VASP in our DFT code's place moved 9 solution energies by 0.01 eV on average (0.3% of their size, and 0.03 eV at most).", "doubts": ["Some of these results are doubtful; see the notes after them."], "host": {"name": "ZrB₂", "structure": "AlB₂ type", "space_group": "P6/mmm (191)", "r²SCAN lattice constants, Å": [3.168, 3.168, 3.551], "r²SCAN bulk modulus, GPa": 243, "supercell": "192 sites, at least 12.67 Å from their images", "formation energy, eV per atom": {"r²SCAN": -1.07, "PBEsol": -1.08, "RPBE": -1.0, "optB86b-vdW": -1.05}, "r²SCAN mean Bader charges, e": {"Zr": 1.65, "B": -0.83}, "r²SCAN chemical potentials, in eV from the pure elements'": {"Zr-rich": {"Zr": 0.0, "B": -1.6}, "B-rich": {"Zr": -3.2, "B": 0.0}}}, "sites": {"on the Zr site": {"solution energy, eV": {"against pure Zr": {"r²SCAN": 2.57, "PBEsol": 2.39, "RPBE": 2.33, "optB86b-vdW": 2.42}, "Zr-rich": {"r²SCAN": 2.57, "PBEsol": 2.39, "RPBE": 2.33, "optB86b-vdW": 2.42}, "B-rich": {"r²SCAN": -0.63, "PBEsol": -0.86, "RPBE": -0.66, "optB86b-vdW": -0.73}}, "agreement": "r²SCAN, PBEsol, RPBE and optB86b-vdW put its value against pure Zr from 2.33 to 2.57 eV, a spread of 9% of r²SCAN's value.", "in r²SCAN": {"guest's nearest atoms' distances, Å": {"B": [2.52, 2.52, 2.52, 2.52, 2.53, 2.53, 2.53, 2.53, 2.53, 2.53, 2.53, 2.53], "Zr": [3.15, 3.15, 3.15, 3.15, 3.16, 3.16]}, "guest's Bader charge, e": 0.89, "guest's Bader volume, Å³": 13.7, "guest's moment, μB": 0.0, "relaxation volume, Å³": -5.4, "those distances in the perfect crystal, Å": {"B": [2.55, 2.55, 2.55, 2.55, 2.55, 2.55, 2.55, 2.55, 2.55, 2.55, 2.55, 2.55], "Zr": [3.17, 3.17, 3.17, 3.17, 3.17, 3.17]}, "guest's distance from the site, Å": 0.0, "largest move of a host atom, Å": 0.02, "strain energy of the fixed cell, eV": 0.01, "atoms around the guest (x y z from it, Å)": "B 1.57 0.90 1.76; B 0.00 1.81 1.76; B 1.57 0.90 -1.76; B 0.00 1.81 -1.76; B 0.00 -1.81 1.76; B 0.00 -1.81 -1.76; B -1.57 -0.91 1.76; B -1.57 -0.91 -1.76; B 1.57 -0.91 1.76; B 1.57 -0.91 -1.76; B -1.57 0.90 -1.76; B -1.57 0.90 1.76; Zr 3.15 0.00 0.00; Zr 1.57 -2.73 0.00; Zr 1.58 2.73 0.00; Zr -1.58 2.73 0.00; Zr -3.16 0.00 0.00; Zr -1.58 -2.73 0.00"}}, "added, as an interstitial": {"solution energy, eV": {"r²SCAN": 12.11, "PBEsol": 12.23, "RPBE": 11.66, "optB86b-vdW": 11.94}, "agreement": "r²SCAN, PBEsol, RPBE and optB86b-vdW put it from 11.66 to 12.23 eV, a spread of 5% of r²SCAN's value.", "in r²SCAN": {"form": "The guest is on a site of B, 0.46 Å from its centre. Empty or shared site: B (2.8 Å from the guest). An atom of B (2.2 Å from the guest) lies off the sites, 1.52 Å from an atom of B. An atom of B (3.2 Å from the guest) lies off the sites, 1.52 Å from an atom of B.", "guest's nearest atoms' distances, Å": {"B": [1.98, 2.21, 2.22, 2.23], "Zr": [2.51]}, "guest's moment, μB": 0.0, "relaxation volume, Å³": 30.1, "atoms around the guest (x y z from it, Å)": "B -1.62 -1.01 -0.55; B 2.08 -0.74 -0.13; B 0.36 2.19 -0.15; B -0.57 -2.15 0.18; Zr -1.23 1.28 1.77; Zr 0.61 -1.64 1.90; Zr -1.26 1.16 -2.04; Zr 0.37 -1.66 -2.05; Zr 2.00 1.17 1.63; B -2.82 0.23 -0.21; Zr 1.94 1.13 -1.92; B -1.84 -2.62 -0.50; B -1.23 3.01 -0.17; B 2.08 -2.56 -0.14; B -2.79 2.06 -0.17; B 0.54 -3.44 -0.11; B 0.40 0.26 3.45", "strain energy of the fixed cell, eV": 0.35}}}, "compared": {"Zr-rich": {"lowest of these sites": {"r²SCAN": "Zr site", "PBEsol": "Zr site", "RPBE": "Zr site", "optB86b-vdW": "Zr site"}, "each route's highest saddle over the guest on its lowest site, eV": {"as an interstitial": {"r²SCAN": 11.25, "PBEsol": 11.39, "RPBE": 11.07, "optB86b-vdW": 11.16}, "by Zr vacancies": {"r²SCAN": 10.95, "PBEsol": 11.79, "RPBE": 10.65, "optB86b-vdW": 11.21}}, "lowest of these routes": {"r²SCAN": "by Zr vacancies", "PBEsol": "as an interstitial", "RPBE": "by Zr vacancies", "optB86b-vdW": "as an interstitial"}}, "B-rich": {"lowest of these sites": {"r²SCAN": "Zr site", "PBEsol": "Zr site", "RPBE": "Zr site", "optB86b-vdW": "Zr site"}, "each route's highest saddle over the guest on its lowest site, eV": {"as an interstitial": {"r²SCAN": 14.45, "PBEsol": 14.63, "RPBE": 14.06, "optB86b-vdW": 14.32}, "by Zr vacancies": {"r²SCAN": 7.75, "PBEsol": 8.55, "RPBE": 7.66, "optB86b-vdW": 8.05}}, "lowest of these routes": {"r²SCAN": "by Zr vacancies", "PBEsol": "by Zr vacancies", "RPBE": "by Zr vacancies", "optB86b-vdW": "by Zr vacancies"}}}, "notes_on_the_results": {"doubts": ["The route as an interstitial has doubts, which its own record lists.", "The route by Zr vacancies has doubts, which its own record lists."]}, "run_times": ["r²SCAN relaxation of the perfect supercell, in our DFT code (192 atoms): 78 s on 16 vCPUs (AMD EPYC).", "r²SCAN single points at the full cutoff, on the fine mesh with a search for lower electronic states, and on the coarse mesh, in our DFT code, 6 runs (192 to 193 atoms): 702 to 1,432 s each on 16 vCPUs (AMD EPYC, Intel Xeon).", "single points in PBEsol, RPBE, optB86b-vdW, in our DFT code, 3 runs (192 to 193 atoms): 159 to 1,114 s each on 8 vCPUs (AMD EPYC, Intel Xeon).", "relaxations of a reference crystal or molecule in each functional, in our DFT code, 8 runs (1 to 36 atoms): 5 to 37 s each on 8 vCPUs (AMD EPYC).", "a search for single sites' forms with the learned potential PET-OMat-S 1.0, which only proposes structures (192 atoms): 284 s on 4 vCPUs (AMD EPYC).", "r²SCAN relaxations of one site, in our DFT code (192 atoms): 356 s on 8 vCPUs (AMD EPYC).", "a search for forms and paths with the learned potential PET-OMat-S 1.0, which only proposes structures (193 atoms): 6,069 s on 8 vCPUs (AMD EPYC).", "a stretch of the search for the lowest path, which is many r²SCAN relaxations and elastic bands, in our DFT code, 9 runs (193 atoms): 3 to 3,359 s each on 16 vCPUs (AMD EPYC, Intel Xeon).", "r²SCAN single points at the full cutoff, on the fine mesh with a search for lower electronic states, and on the coarse mesh, in our DFT code (193 atoms): 1,231 s on 32 vCPUs (AMD EPYC 9755).", "single points in HSE06, in our DFT code (193 atoms): 2,669 s on 32 vCPUs (AMD EPYC 9755)."]}